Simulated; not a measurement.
{"formula": "Ba3V4O13", "space_group": "C2/c", "property": "Bader charges", "method": {"name": "r²SCAN, with Bader's analysis of the density", "program": "our DFT code", "known_error": "In our tests on over 100 crystals, our DFT code's and VASP's mean charges of an element differed by 0.01 e in the median, and by about 0.3 e at most, in perchlorates, where our DFT code's match a calculation with all the electrons."}, "notes": ["Sites are numbered by element in the order of the structure's list, and are given only where an element's atoms differ by 0.05 e or more.", "A Bader charge is not an oxidation state: in a salt it's usually smaller, and in an alloy it also counts how the atoms share the space.", "Our own script averages the atoms' charges, and gives any maximum of the density on a bond between two like atoms of a non-metal or metalloid to those atoms.", "The remaining notes are on the crystal's structure and ground state.", "In our tests on thirteen oxides of pentavalent V, the gap in r²SCAN was from 13% narrower than the measured one to 30% wider, and more often wider."], "structure": {"cell": {"a": 15.964, "b": 8.874, "c": 10.247, "beta": 111.58}, "sites": [["Ba", "4e", 0, 0.0998, 0.25], ["Ba", "8f", 0.2029, 0.1713, 0.6899], ["V", "8f", 0.0904, 0.1931, -0.0018], ["V", "8f", 0.1108, 0.4767, 0.3647], ["O", "4e", 0, 0.4227, 0.25], ["O", "8f", 0.0198, 0.1584, 0.5459], ["O", "8f", 0.1105, 0.3937, -0.0062], ["O", "8f", 0.1298, 0.0963, 0.8914], ["O", "8f", 0.1438, 0.138, 0.1659], ["O", "8f", 0.1619, 0.3184, 0.4356], ["O", "8f", 0.1669, 0.4516, 0.7729]], "relaxed_in": "r²SCAN", "starting_structure": "a measured one from the Crystallography Open Database"}, "values": {"mean_charges_e": {"Ba": 1.69, "V": 2.24, "O": -1.08}, "charges_of_unlike_sites_e": {"Ba1": 1.65, "Ba2": 1.7, "O1": -1.15, "O2": -1.08, "O3": -1.11, "O4": -1.11, "O5": -1.1, "O6": -1.02, "O7": -1.01}, "mean_basin_volumes_Å3": {"Ba": 24.7, "V": 7.8, "O": 17.8}}, "ground_state": {"method": "r²SCAN", "program": "our DFT code", "energy_above_hull_meV_per_atom": 2, "magnetic_order": "none"}, "run_times": {"this_property": ["Our DFT code, r²SCAN single point with Bader charges (40 atoms, 60 k-points): 24 s on 16 vCPUs (AMD EPYC)."]}}